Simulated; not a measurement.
{"formula": "K2IBr", "space_group": "R-3m", "property": "phonon spectrum", "method": {"name": "harmonic phonons by finite displacements in r²SCAN+rVV10", "program": "The DFT code for the forces and phonopy 4.13 for the interpolation, with our own scripts for the force constants and sums", "known_error": "In our tests of r²SCAN on insulators without moments, the highest optical frequency at Γ, without any longitudinal shift, was typically 1.3% from the measured one (91 crystals) and the entropy at 298 K 1.2% (62), with nine in ten within about 6 and 4%, but one soft polar mode was 30% too low."}, "notes": ["The force constants are from frozen waves at 8 distinct wavevectors, on a superlattice that is at least 19 Å across.", "The LO–TO splitting is from Born charges and ε∞ found by perturbation theory with r²SCAN.", "The optical frequencies at Γ are without the shift of the longitudinal modes.", "The sums over the modes are given whether or not the crystal survives to each temperature, and leave out anharmonicity and thermal expansion.", "An instability between the calculated wavevectors could be missed, as could a weak one to a uniform strain.", "The Debye temperature is that of a Debye spectrum with the same mean frequency, and can lie far from the usual one, which rests on the sound waves.", "The dispersion's lines are in the reciprocal axes of the conventional cell, and run from Γ up to the wave that doubles the primitive cell. A point with * is interpolated, which is least sure for the lowest branches, and can make a real mode imaginary. At ζ = 0 the longitudinal modes have their shift for that direction.", "Wavevectors q are in the reciprocal axes of the conventional cell.", "The values leave out spin–orbit coupling.", "The remaining notes are on the crystal's structure and ground state.", "The gap of a halide in r²SCAN+rVV10 is typically 25 to 35% too narrow, by our tests.", "With spin–orbit coupling a gap in r²SCAN+rVV10 is usually too narrow, so it needn't be nearer the real one than the gap without."], "values": {"has_imaginary_modes": false, "highest_frequency_cm-1": 156, "optical_frequencies_at_gamma_cm-1": [66, 66, 82, 102, 102, 117, 117, 117, 142], "highest_longitudinal_frequency_at_gamma_cm-1": 156, "frequencies_at_zone_boundary_cm-1": {"q = (0, 1/2, 1)": [34, 35, 57, 67, 69, 85, 101, 102, 120, 120, 126, 142], "q = (0, 0, 3/2)": [39, 39, 46, 46, 49, 59, 109, 109, 113, 113, 148, 152], "q = (1/2, 0, 1/2)": [44, 54, 56, 59, 66, 77, 111, 114, 115, 117, 127, 132]}, "dispersion_cm-1": {"(ζ, 0, 0)": {"ζ = 0": [0, 0, 0, 66, 66, 82, 102, 102, 117, 117, 142, 155], "ζ = 3/8*": [43, 51, 54, 55, 65, 77, 107, 110, 115, 122, 125, 141], "ζ = 3/4": [25, 26, 41, 66, 75, 78, 101, 118, 119, 122, 128, 133], "ζ = 9/8*": [21, 39, 46, 48, 57, 74, 107, 109, 113, 119, 141, 149], "ζ = 3/2": [34, 35, 57, 67, 69, 85, 101, 102, 120, 120, 126, 142]}, "(ζ, ζ, 0)": {"ζ = 0": [0, 0, 0, 66, 66, 82, 102, 102, 117, 117, 142, 155], "ζ = 1/6*": [28, 49, 52, 59, 65, 73, 106, 109, 118, 121, 127, 144], "ζ = 1/4": [40, 49, 49, 68, 72, 80, 102, 111, 120, 124, 124, 132], "ζ = 1/3*": [50, 51, 53, 64, 76, 77, 109, 109, 119, 124, 124, 127], "ζ = 1/2": [34, 35, 57, 67, 69, 85, 101, 102, 120, 120, 126, 142]}, "(0, 0, ζ)": {"ζ = 0": [0, 0, 0, 66, 66, 82, 102, 102, 117, 117, 142, 156], "ζ = 3/8*": [11, 11, 14, 64, 64, 80, 103, 103, 116, 116, 143, 156], "ζ = 3/4*": [22, 22, 28, 59, 59, 74, 105, 105, 115, 115, 144, 155], "ζ = 9/8*": [32, 32, 41, 52, 52, 66, 108, 108, 114, 114, 147, 153], "ζ = 3/2": [39, 39, 46, 46, 49, 59, 109, 109, 113, 113, 148, 152]}}, "density_of_states": {"bin_width_cm-1": 10, "percent_of_modes": [0, 1, 2, 6, 10, 9, 11, 10, 1, 0, 11, 18, 12, 6, 3, 1]}, "mean_frequency_cm-1": 88, "mean_frequency_by_element_cm-1": {"K": 109, "I": 59, "Br": 74}, "debye_temperature_of_the_mean_frequency_K": 169, "widest_gap_cm-1": 16, "branch_groups": [{"branches": 6, "range_cm-1": [0, 85], "kinetic_energy_percent": {"I": 44, "Br": 41, "K": 15}}, {"branches": 6, "range_cm-1": [101, 156], "kinetic_energy_percent": {"K": 85}}], "zero_point_energy_meV_per_atom": 16.3, "vibrational_free_energy_meV_per_atom": {"50 K": 14, "100 K": 5, "200 K": -28, "298 K": -73, "600 K": -257, "1000 K": -560}, "vibrational_entropy_J_per_K_mol_atoms": {"50 K": 10.4, "100 K": 23.4, "200 K": 39.3, "298 K": 49.0, "600 K": 66.3, "1000 K": 79.0}, "isochoric_heat_capacity_J_per_K_mol_atoms": {"50 K": 15.1, "100 K": 21.6, "200 K": 24.0, "298 K": 24.5, "600 K": 24.8, "1000 K": 24.9}, "isochoric_specific_heat_at_298_K_J_per_g_K": 0.344, "mean_on_site_force_constant_N_per_m": {"K": 29, "I": 32, "Br": 29}, "rms_displacement_along_one_axis_at_298_K_Å": {"K": 0.172, "I": 0.169, "Br": 0.168}, "rms_displacement_along_one_axis_at_0_K_Å": {"K": 0.068, "I": 0.052, "Br": 0.058}, "rms_displacement_by_axis_at_298_K_Å": {"K": {"c": 0.172, "perpendicular to c": 0.172}, "I": {"c": 0.168, "perpendicular to c": 0.169}, "Br": {"c": 0.17, "perpendicular to c": 0.168}}}, "structure": {"cell": {"a": 4.785, "c": 23.492}, "sites": [["K", "6c", 0, 0, 0.2439], ["I", "3a", 0, 0, 0], ["Br", "3b", 0, 0, 0.5]], "relaxed_in": "r²SCAN+rVV10", "starting_structure": "a calculated one from the Alexandria database"}, "ground_state": {"method": "r²SCAN+rVV10", "program": "dft", "energy_above_hull_meV_per_atom": 6, "magnetic_order": "none"}, "notes_on_the_results": {"notes": ["The zone's boundary is listed only where a wave doubles the cell. The softest mode there has 54% of its kinetic energy on I, 24% on K and 22% on Br. I moves furthest."]}, "run_times": {"this_property": ["r²SCAN+rVV10 single point, 19 runs: from 9 s (4 atoms, 128 k-points) to 32 s (8 atoms, 64 k-points) on 4 vCPUs (Intel Xeon), summing to 7.5 min.", "r²SCAN+rVV10 single point, 15 runs (16 atoms, 32 k-points): 11 to 28 s each on 16 vCPUs (Intel Xeon), summing to 5.3 min.", "r²SCAN DFPT permittivity and Born charges with their ground state (4 atoms, 64 k-points, further k-points of its own for the field's response): 16 s on 4 vCPUs (Intel Xeon).", "phonopy, phonon spectrum and thermal properties from given force constants (4 atoms): 2 s on 4 vCPUs (AMD EPYC).", "phonopy, phonon density of states from given force constants (4 atoms): 1 s on 4 vCPUs (AMD EPYC).", "phonopy, phonon dispersion from given force constants (4 atoms): 1 s on 4 vCPUs (AMD EPYC).", "Together these used 1.9 vCPU-hours."]}}